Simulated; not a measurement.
{"formula": "Sc6As5Te", "space_group": "C2/m", "property": "Bader charges", "method": {"name": "r²SCAN, with Bader's analysis of the density", "program": "our DFT code", "known_error": "In our tests on over 100 crystals, our DFT code's and VASP's mean charges of an element differed by 0.01 e in the median, and by about 0.3 e at most, in perchlorates, where our DFT code's match a calculation with all the electrons."}, "notes": ["A Bader charge is not an oxidation state: in a salt it's usually smaller, and in an alloy it also counts how the atoms share the space.", "Our own script averages the atoms' charges, and gives any maximum of the density on a bond between two like atoms of a non-metal or metalloid to those atoms.", "Electrons between the atoms, as in an electride, count as an atom's unless the density has a maximum there.", "The values leave out spin–orbit coupling."], "values": {"mean_charges_e": {"Sc": 1.66, "As": -1.74, "Te": -1.29}, "mean_basin_volumes_Å3": {"Sc": 11.3, "As": 30.6, "Te": 34.7}}, "structure": {"cell": {"a": 6.796, "b": 11.75, "c": 6.787, "beta": 109.54}, "sites": [["Sc", "4i", 0.2351, 0, 0.7575], ["Sc", "8j", 0.2376, 0.1755, 0.2404], ["As", "2a", 0, 0, 0], ["As", "4g", 0, 0.3384, 0], ["As", "4h", 0, 0.1674, 0.5], ["Te", "2d", 0, 0.5, 0.5]], "relaxed_in": "r²SCAN", "starting_structure": "a calculated one from the Alexandria database"}, "ground_state": {"method": "r²SCAN", "program": "our DFT code", "energy_above_hull_meV_per_atom": 14, "magnetic_order": "none"}, "run_times": {"this_property": ["Our DFT code, r²SCAN single point with Bader charges (12 atoms, 360 k-points): 17 s on 16 vCPUs (AMD EPYC)."]}}